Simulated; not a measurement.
{"formula": "K3YF6", "space_group": "P2_1/c", "property": "the electronic and static permittivities, Born charges and optical vibrations at Γ", "method": {"name": "the dielectric response, starting from the crystal as relaxed in revPBE", "program": "our DFT code", "run_in": "revPBE", "as_run": ["Our DFT code calculated the response to a field and the vibrations at Γ by perturbation theory in revPBE, for the relaxed crystal."], "by_quantity": ["birefringence: revPBE, of the electrons alone, at long wavelengths; in size", "refractive index: revPBE, of the electrons alone, at long wavelengths"], "in_general": "Perturbation theory gives the electronic permittivity and, except in most magnets, the Born charges. Where it can't take the ground state's functional, another stands in. Harmonic vibrations give the ions' part. Against measurements, r²SCAN's electronic permittivity was typically 5% off (HSE06's 2%), at worst 31% high or 66% low, and the top frequency 3%. Across 120 crystals, r²SCAN's static permittivity was typically 4% off below 20, and 21% above. Our DFT code gives the electrons' response and force constants. A repeat uses VASP. Our own scripts take slopes where runs give only forces or Berry phases, impose symmetry and sum rules, find the modes, and apply Gonze and Lee's formulas."}, "notes": ["Our DFT code calculated the response to a field and the vibrations at Γ by perturbation theory in revPBE, for the relaxed crystal."], "caution": "Some of these results are doubtful; see the notes after them.", "values": {"electronic_permittivity": 1.91, "static_permittivity": null, "refractive_index": 1.38, "birefringence": 0.007, "lowest_optical_vibration_at_Γ_in_cm⁻¹": 32, "highest_vibration_at_Γ_without_the_longitudinal_shift_in_cm⁻¹": 428, "highest_vibration_at_Γ_with_the_longitudinal_shift_in_cm⁻¹": 428}, "structure": {"cell": {"a": 6.54, "b": 6.761, "c": 11.419, "beta": 124.47}, "sites": [["K", "2a", 0, 0, 0], ["K", "4e", 0.2289, 0.0454, 0.7424], ["Y", "2d", 0.5, 0, 0.5], ["F", "4e", 0.1785, 0.1749, 0.454], ["F", "4e", 0.2601, 0.7346, 0.4266], ["F", "4e", 0.3926, 0.0617, 0.2819]], "relaxed_in": "revPBE", "starting_structure": "a calculated one from the Materials Project"}, "notes_on_the_results": {"notes": ["Electronic permittivity ε∞, with the ions held: 1.91 along b, and from 1.90 to 1.91 in the plane of a and c, with a mean of 1.91. Well below the gap and above the vibrations, the mean gives a refractive index of 1.380, and the birefringence is 0.007.", "Born charges in e, as means over directions: K1 +1.19, K2 +1.15, Y +3.30, F1 −1.14 (principal values −1.65, −0.90 and −0.86), F2 −1.14 (principal values −1.67, −0.89 and −0.85), F3 −1.13 (principal values −1.62, −0.95 and −0.83).", "The static permittivity is too unsure to count as a result. It rests on a polar vibration so soft, at 32 cm⁻¹, that a small error in the forces would change it by more than a fifth. As calculated, the static permittivity would be 8.80 along b, and from 8.42 to 23.9 in the plane of a and c, with a mean of 13.7. The polar vibrations' mean frequency, weighted by what each adds and taken over inverse squares, is only roughly 43 cm⁻¹.", "Optical vibrations at Γ, without the longitudinal shift, run from 32 to 428 cm⁻¹, and number 57. The lowest one's kinetic energy is 57% F, 25% K and 18% Y, and the highest one's 100% F. With the field that a long polar wave brings, the polar vibrations reach 426 cm⁻¹ at most, so the highest frequency is still the 428 of one that isn't polar."], "on_the_method": {"caveats": ["The static permittivity is too unsure to count as a result. It rests on a polar vibration so soft, at 32 cm⁻¹, that a small error in the forces would change it by more than a fifth."]}}, "run_times": {"this_calculation": ["Our DFT code, revPBE DFPT Γ-point phonons, permittivity and Born charges with their ground state (20 atoms, 24 k-points, further k-points of its own for the field's response): 21 s on 16 vCPUs (AMD EPYC)."]}}